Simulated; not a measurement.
{"formula": "YBiOS2", "space_group": "P4/nmm", "property": "effective masses", "method": {"name": "r²SCAN+rVV10 without spin–orbit coupling or phonons, as the bare bands' conductivity masses, averaged over each edge's carriers at 300 K", "program": "The DFT code and BoltzTraP2 26.3.1", "known_error": "In our tests on two lead chalcogenides, of whose gaps spin–orbit coupling takes much, masses without it were about four times the measured ones or more."}, "notes": ["A carrier's mass is the harmonic mean over directions.", "The distance to the next band is the least at one k-point, among the states within 0.1 eV of the edge.", "Coordinates of k are in the reciprocal axes of the conventional cell.", "The remaining notes are on the crystal's structure and ground state.", "The ground state's two gaps alone don't show whether spin–orbit coupling has inverted the bands.", "Without spin–orbit coupling, the gap in r²SCAN+rVV10 of a compound of Pb, Bi or Po can be far wider than the real one, as it is in PbTe and Bi₂Te₃.", "With spin–orbit coupling a gap in r²SCAN+rVV10 is usually too narrow, unless the bands are inverted, so it needn't be nearer the real one than the gap without."], "caution": "Some of these results are doubtful; see the notes after them.", "structure": {"origin_choice": 2, "cell": {"a": 3.903, "c": 13.933}, "sites": [["Y", "2c", 0.25, 0.25, 0.0796], ["Bi", "2c", 0.25, 0.25, 0.6363], ["O", "2a", 0.75, 0.25, 0], ["S", "2c", 0.25, 0.25, 0.3933], ["S", "2c", 0.25, 0.25, 0.8164]], "relaxed_in": "r²SCAN+rVV10", "starting_structure": "a calculated one from the Open Quantum Materials Database"}, "values": {"electron_mass_mₑ": 0.2, "electron_masses_by_direction_mₑ": {"in the ab plane": 0.13, "along c": 8.2}, "electron_density_of_states_mass_mₑ": 0.97, "effective_density_of_conduction_states_at_300_K_per_cm3": 2.4e+19, "conduction_bottom_at": "near k = (0.48, 0, 0)", "distance_to_the_next_conduction_band_eV": 0.0, "hole_mass_mₑ": 0.17, "hole_masses_by_direction_mₑ": {"in the ab plane": 0.11, "along c": 26}, "hole_density_of_states_mass_mₑ": 1.1, "effective_density_of_valence_states_at_300_K_per_cm3": 2.7e+19, "valence_top_at": "near k = (0.48, 0, 0)", "distance_to_the_next_valence_band_eV": 0.0}, "ground_state": {"method": "r²SCAN+rVV10", "program": "dft", "energy_above_hull_meV_per_atom": 56, "magnetic_order": "none"}, "notes_on_the_results": {"notes": ["Spin–orbit coupling, which is left out, takes much of HSE06's gap, so the real masses may be far from these, and even several times lighter.", "Spin–orbit coupling may invert these bands, which would make these masses false.", "The interpolation failed our checks on a uniform k-mesh of 256 points, so these masses are from one of 726, with any finer points near the band edges."]}, "run_times": {"this_property": ["r²SCAN+rVV10 single point with band energies, 2 runs (10 atoms, 50 k-points): 8 s (bands at 2 k-points) and 14 s (bands at 40 k-points) on 4 vCPUs (AMD EPYC).", "r²SCAN+rVV10 single point with band energies, 11 runs (10 atoms, 50 k-points): from 7 s (bands at 84 k-points) to 20 s (bands at 320 k-points) on 16 vCPUs (AMD EPYC), summing to 2.4 min.", "BoltzTraP2, band interpolation and Boltzmann transport (10 atoms, 4 bands, 607 irreducible k-points): 16 s on 4 vCPUs (AMD EPYC).", "BoltzTraP2, band interpolation and Boltzmann transport (10 atoms, 4 bands, 1,594 irreducible k-points): 92 s on 32 vCPUs (AMD EPYC).", "Together these used 89 vCPU-minutes."]}}